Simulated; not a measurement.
{"formula": "CuAuSb", "space_group": "P4/nmm", "property": "relaxed structure and formation energy", "method": {"name": "r²SCAN", "program": "dft", "known_error": "On compounds other than oxides and halides in our tests, it missed measured formation enthalpies by 0.06 eV per atom and volumes by 1.6% on average. Its competing phases and elements may have used any of our builds. Put on one zero, their energies agreed within 0.13 meV per atom in nine of ten, but about one magnetic run in fifty ended in another state."}, "notes": ["A learned potential took the relaxation's first steps, and DFT finished it. No distortion of lower symmetry was looked for, except any that an order of spins or orbitals brings, so the crystal may be unstable against one.", "The values with spin–orbit coupling rest on a further run, with no atom moved. All the others leave it out.", "The hull is built from a list of measured and predicted phases of these elements, in the same method. Most of those were relaxed by a learned potential and then loosely by DFT, which in a few left the potential's cell as it was.", "In our tests the cohesive energies of 22 transition metals missed by 0.4 eV per atom on average, and a compound carries its elements' errors in proportion.", "The states at the Fermi level are averaged over about 0.1 eV.", "The formation energy is relative to fcc Cu, fcc Au and rhombohedral Sb.", "Our list of phases has no other structure of this formula, so none was compared."], "values": {"formation_energy_eV_per_atom": 0.017, "energy_above_hull_meV_per_atom": 70, "cohesive_energy_eV_per_atom": 3.27, "band_gap_eV": 0.0, "states_at_fermi_level_per_eV_per_atom": 0.39, "unenhanced_sommerfeld_coefficient_mJ_per_K2_per_mol_of_atoms": 0.91, "density_g_per_cm3": 11.34, "volume_Å3_per_atom": 18.66, "magnetic_order": "none", "formation_energy_with_spin_orbit_eV_per_atom": 0.017, "band_gap_with_spin_orbit_eV": 0.0, "states_at_fermi_level_with_spin_orbit_per_eV_per_atom": 0.38, "dimensions_of_bonding": 3, "is_polar": false, "nearest_neighbours_Å": {"Cu–Au": 2.7, "Cu–Sb": 2.79}, "neighbours": {"Cu": "4 Au at 2.70 Å, 4 Sb at 2.79 Å and 4 Cu at 2.97 Å [cuboctahedron]", "Au": "4 Cu at 2.70 Å and 5 Sb (1 at 2.80 and 4 at 2.98 Å)", "Sb": "4 Cu at 2.79 Å and 5 Au (1 at 2.80 and 4 at 2.98 Å)"}, "shortest_distances_of_other_pairs_Å": {"Sb–Sb": 3.99}, "lowest_mixture_of_other_formulas": [{"formula": "AuSb2", "space_group": "Pa-3", "share_of_atoms": 0.5, "formation_energy_eV_per_atom": -0.059, "structure_is_from": "the Materials Project"}, {"formula": "Cu3Au", "space_group": "Pm-3m", "share_of_atoms": 0.333, "formation_energy_eV_per_atom": -0.041, "structure_is_from": "the Materials Project"}, {"formula": "CuAu", "space_group": "P4/mmm", "share_of_atoms": 0.167, "formation_energy_eV_per_atom": -0.055, "structure_is_from": "the Materials Project"}], "energy_above_that_mixture_meV_per_atom": 70}, "structure": {"origin_choice": 2, "cell": {"a": 4.206, "c": 6.33}, "sites": [["Cu", "2a", 0.75, 0.25, 0], ["Au", "2c", 0.25, 0.25, 0.2673], ["Sb", "2c", 0.25, 0.25, 0.7099]], "relaxed_in": "r²SCAN", "before_relaxation": {"source": "a calculated one from the Alexandria database", "space_group": "P4/nmm", "origin_choice": 2, "cell": {"a": 4.296, "c": 6.272}, "sites": [["Cu", "2a", 0.75, 0.25, 0], ["Au", "2c", 0.25, 0.25, 0.267], ["Sb", "2c", 0.25, 0.25, 0.714]]}}, "notes_on_the_results": {"notes": ["No lower state came from starting with parallel spins."]}, "run_times": {"relaxation_and_ground_state": ["The learned potential PET-MAD, first guess at the structure, which DFT may not use (6 atoms): 10 s on 4 vCPUs (AMD EPYC).", "r²SCAN single point, 5 runs (6 atoms): from 9 s (96 k-points, spin-polarised) to 14 s (810 k-points) on 4 vCPUs (AMD EPYC), summing to 55 s.", "r²SCAN relaxation (6 atoms, 384 k-points, 6 steps): 19 s on 4 vCPUs (AMD EPYC).", "r²SCAN relaxation (6 atoms, 810 k-points, 5 steps): 10 s on 16 vCPUs (AMD EPYC).", "r²SCAN single point with band energies (6 atoms, 392 k-points, bands at 186 k-points): 15 s on 4 vCPUs (AMD EPYC).", "r²SCAN single point with density of states (6 atoms, 245 k-points, 1,960-point k-mesh for the density of states): 15 s on 4 vCPUs (AMD EPYC).", "r²SCAN+SOC single point with density of states (6 atoms, 245 k-points, 1,960-point k-mesh for the density of states): 15 s on 16 vCPUs (AMD EPYC).", "Together these used 14 vCPU-minutes."]}}